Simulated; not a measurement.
{"formula": "LaCe2Pd2Cu2Si4", "space_group": "Immm", "property": "magnetic ground state among collinear orders", "method": {"name": "r²SCAN", "program": "dft", "known_error": "On compounds of Ce, Yb and the actinides in our tests, it told rightly whether a magnet has a net moment or is an antiferromagnet in 29 of 41, and gave moments to 30 of 43 that have no magnetic order. Its competing phases and elements may have used any of our builds. Put on one zero, their energies agreed within 0.13 meV per atom in nine of ten, but about one magnetic run in fifty ended in another state."}, "notes": ["The moments are spins alone, and a site's is that within a sphere whose radius is about 0.4 of its atom's shortest bond.", "r²SCAN leaves the 4f electron of trivalent Ce at the Fermi level, which can make an insulator a metal. A partly filled 4f shell has several states in r²SCAN, and a calculation can end in one that is up to 0.1 eV per atom above the lowest.", "r²SCAN can give a metal moments that are too large, or that the real one lacks, and can choose the wrong order.", "The moment on Ce is the spin alone, without the orbital moment, which opposes the spin and is usually larger."], "caution": "Some of these results are doubtful; see the notes after them.", "values": {"magnetic_order": "antiferromagnetic", "kind_of_order_is_decided_in_this_method": true, "net_moment_μB_per_formula_unit": 0.0, "site_moments_μB": {"Ce": [0.87, -0.87]}, "list_of_orders": [{"order": "the ground state's order (spins opposed in all of the Ce–Ce pairs at 4.16 Å, all at 4.22 Å, half at 5.55 Å and all at 7.44 Å)", "energy_meV_per_magnetic_atom": -32}, {"order": "spins opposed in none of the Ce–Ce pairs at 4.16 Å, all at 4.22 Å, half at 5.55 Å and all at 7.44 Å", "energy_meV_per_magnetic_atom": -26}, {"order": "spins opposed in none of the Ce–Ce pairs at 4.16 Å, all at 4.22 Å, half at 5.55 Å and none at 7.44 Å", "energy_meV_per_magnetic_atom": -25}, {"order": "spins opposed in all of the Ce–Ce pairs at 4.16 Å, none at 4.22 Å, half at 5.55 Å and none at 7.44 Å", "energy_meV_per_magnetic_atom": -22}, {"order": "parallel spins", "energy_meV_per_magnetic_atom": 0}]}, "structure": {"cell": {"a": 4.184, "b": 4.23, "c": 24.203}, "sites": [["La", "2a", 0, 0, 0], ["Ce", "4j", 0.5, 0, 0.347], ["Pd", "4j", 0.5, 0, 0.0995], ["Cu", "4i", 0, 0, 0.2493], ["Si", "4i", 0, 0, 0.4499], ["Si", "4j", 0.5, 0, 0.1995]], "relaxed_in": "r²SCAN", "starting_structure": "a calculated one from the Open Quantum Materials Database"}, "ground_state": {"method": "r²SCAN", "program": "dft", "energy_above_hull_meV_per_atom": 11}, "notes_on_the_results": {"notes": ["By their coarse meshes of k-points, the list's energies can be several meV off.", "Spins are opposed in all of the Ce–Ce pairs at 4.18 Å and in all at 4.23 Å.", "This is the lowest state found from 11 collinear starts. The list's distances and energies, per Ce, are from rougher runs with fewer k-points, on the structure relaxed from parallel spins. With the two compared states relaxed and with the full k-points, this state lies 35 meV per Ce below parallel spins. The list leaves out further states, from −3.4 up."]}}